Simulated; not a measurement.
{"formula": "Co2ZnSn", "space_group": "P4/mmm", "property": "altermagnetism and spin splitting", "method": {"name": "r²SCAN", "program": "The DFT code and BoltzTraP2 26.3.1", "known_error": "Its classing of a given order agreed with a second analysis for all 137 antiferromagnets in our tests, and r²SCAN overstated the largest splitting by 40% in the one metal that we set against photoemission (Yang et al., arXiv:2405.12575)."}, "notes": ["In the calculated order, spins are opposed in all of the Co–Co pairs at 2.92 Å and in none at 3.16 Å. The real crystal's pattern can be another.", "The remaining notes are on the crystal's structure and ground state.", "r²SCAN puts the magnetic metals Cr, Fe and Co too low in energy beside many of their compounds, so one that has been made can seem unstable, most of all where that element is among its competing phases. r²SCAN puts grey tin, the reference for Sn, about 0.1 eV per atom too far below white tin, the metal (against the real difference in Mehl et al., arXiv:2010.07168). So a metal's formation energy can be about 0.1 eV too high for each Sn atom, as our fit to measured intermetallics also finds, with a wide scatter. That changes its energy above the hull only where elemental Sn is a competing phase.", "r²SCAN can give a metal moments that are too large, or that the real one lacks, and can choose the wrong order."], "values": {"is_altermagnet": true, "largest_spin_moment_within_a_sphere_μB": 1.1, "wave_type": "d", "mean_splitting_in_the_top_1_eV_of_filled_states_eV": 0.158, "mean_splitting_in_the_bottom_1_eV_of_empty_states_eV": 0.13, "largest_splitting_in_those_filled_states_eV": 0.473, "largest_spin_polarisation_of_a_current_percent": 15, "is_clearly_below_other_sorts_of_order": null, "best_other_order_less_best_altermagnet_meV_per_magnetic_atom": 4.9}, "structure": {"cell": {"a": 4.131, "c": 3.156}, "sites": [["Co", "2e", 0, 0.5, 0.5], ["Zn", "1a", 0, 0, 0], ["Sn", "1c", 0.5, 0.5, 0]], "relaxed_in": "r²SCAN", "starting_structure": "a calculated one from the Alexandria database"}, "ground_state": {"method": "r²SCAN", "program": "dft", "energy_above_hull_meV_per_atom": 159, "magnetic_order": "antiferromagnetic"}, "notes_on_the_results": {"notes": ["It is an altermagnet, of d-wave type. No translation or inversion takes one spin's atoms to the other's, but a fourfold rotation does. So the two spins' bands are split, with a sign that changes across two surfaces through Γ. Of the orders that were searched, the best that isn't an altermagnet lies 4.9 meV per Co higher. That compares the best order of each sort on the structure and k-points of the search's rougher runs, and so leaves out what each gains by relaxing. An order that alternates from cell to cell is no altermagnet. For each of the 5 distinct ways to double the cell, the one that is most like this order was also run, with no atom moved from this order's own relaxed structure. The lowest of those, which alternates across the (110) planes, lies 14 meV per Co higher. The energy that is given for the best other order counts the lowest of the doubled cells too.", "The splittings leave out spin–orbit coupling, and are between each band and the same band of the other spin at its k-point. A mean splitting is over a mesh of 1,009 k-points that is skewed to keep off the planes where symmetry allows no splitting. The largest splitting found in the top 1 eV of the filled states is 0.47 eV, between −1.33 and −0.85 eV from the Fermi level, at a point near k = (0.5, 0.23, 0.37). Bands are paired in order of energy, which understates a splitting where they cross. By BoltzTraP2, at 300 K and with one relaxation time for both spins, a current is polarised by up to 15%, one way along [0 1 0] and the other way along [1 0 0]. Here k is in the reciprocal axes of the conventional cell.", "The remaining notes are on the crystal's structure and ground state.", "Another structure of this formula, one built by analogy with a form of Rh₂ZnSn, in space group Fm-3m, lies 42 meV per atom below the crystal."]}, "run_times": {"this_property": ["r²SCAN single point with band energies (4 atoms, 3,840 k-points, bands at 504 k-points, spin-polarised): 18 s on 16 vCPUs (Intel Xeon).", "BoltzTraP2, band interpolation and Boltzmann transport for one spin (4 atoms, 4 bands, 576 irreducible k-points): 6 s on 16 vCPUs (AMD EPYC).", "r²SCAN single point, 7 runs (spin-polarised): from 17 s (4 atoms, 768 k-points) to 33 s (8 atoms, 384 k-points) on 4 vCPUs (Intel Xeon), summing to 2.9 min.", "Together these used 18 vCPU-minutes."]}}